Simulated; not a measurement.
{"formula": "MgPt2Si", "space_group": "Cmcm", "property": "plasma frequency and Fermi velocity", "method": {"name": "r²SCAN", "program": "The DFT code and BoltzTraP2 26.3.1", "known_error": "In our tests on 28 metals, its plasma frequencies missed the measured ones by 13% in the median and were mostly too high, most of all in the magnets Fe and FeSn, at 1.7 and 2.6 times the measured."}, "notes": ["BoltzTraP2 interpolated the bands from 700 irreducible k-points. The sums over the Fermi surface are at 300 K, without spin–orbit coupling. The plasma frequency is Drude's, unscreened. All electrons are taken to have one mean free path λ, which isn't calculated. Correlations that make electrons heavier are left out."], "structure": {"cell": {"a": 3.393, "b": 10.383, "c": 6.995}, "sites": [["Mg", "4c", 0, 0.0311, 0.25], ["Pt", "8f", 0, 0.3636, 0.0434], ["Si", "4c", 0, 0.7605, 0.25]], "relaxed_in": "r²SCAN", "starting_structure": "a calculated one from the Open Quantum Materials Database"}, "values": {"plasma_frequency_eV": 5.22, "rms_fermi_velocity_1e5_m_per_s": 8.58, "resistivity_times_mean_free_path_1e-16_ohm_m2": 16.2, "lowest_plasma_frequency_eV": 4.09, "highest_plasma_frequency_eV": 6.08, "resistivity_times_mean_free_path_along_best_axis_1e-16_ohm_m2": 12.2, "resistivity_times_mean_free_path_along_worst_axis_1e-16_ohm_m2": 27.3}, "ground_state": {"method": "r²SCAN", "program": "dft", "energy_above_hull_meV_per_atom": 13, "magnetic_order": "none"}, "notes_on_the_results": {"notes": ["The plasma frequency is 6.08 eV along a, 5.30 along c and 4.09 along b, with a root mean square of 5.22. On their own k-mesh, these sums have 0.22 states per eV and atom at the Fermi level.", "The resistivity times λ is 12.2 × 10⁻¹⁶ Ω m² along a, 15.1 along c and 27.3 along b, with a harmonic mean of 16.2."]}, "run_times": {"this_property": ["r²SCAN single point with band energies (8 atoms, 400 k-points, bands at 120 k-points): 18 s on 4 vCPUs (AMD EPYC).", "r²SCAN single point with band energies, 4 runs (8 atoms, 400 k-points): from 9 s to 15 s (both of those: bands at 320 k-points) on 16 vCPUs (AMD EPYC), summing to 47 s.", "BoltzTraP2, band interpolation and Boltzmann transport, 3 runs (8 atoms, 4 bands): from 8 s (285 irreducible k-points) to 12 s (700 irreducible k-points) on 4 vCPUs (AMD EPYC), summing to 29 s.", "Together these used 16 vCPU-minutes."]}}